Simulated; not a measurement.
{"formula": "YFe4Al8", "space_group": "I4/mmm", "property": "magnetocrystalline anisotropy and orbital moments", "method": {"name": "r²SCAN with spin–orbit coupling, in the projected form, by second variation, summed by tetrahedra, without the spins' canting", "program": "dft", "known_error": "On 20 ferromagnetic metals in our tests, given their measured structures and orders, it had the measured easy direction for 16 and the anisotropy constant within a factor of two for 10, but another order can reverse its sign. r²SCAN has no unique form for spins that can tilt. On 60 random magnets with small cells, in the DFT code but with smearing, older PAW data and coarser k-meshes, the spin–orbit part in its multicollinear form, which we trust less, differed from the projected form's by a median of 21%, and had the other sign for 6."}, "notes": ["The anisotropy is for 0 K, and includes the dipolar energy. We haven't tested the orbital moments against measurements.", "An element's sites are numbered as they come in the structure.", "The remaining notes are on the crystal's structure and ground state.", "r²SCAN can give a metal moments that are too large, or that the real one lacks, and can choose the wrong order."], "structure": {"cell": {"a": 8.719, "c": 4.997}, "sites": [["Y", "2a", 0, 0, 0], ["Fe", "8f", 0.25, 0.25, 0.25], ["Al", "8i", 0.3416, 0, 0], ["Al", "8j", 0.2775, 0.5, 0]], "relaxed_in": "r²SCAN", "starting_structure": "a calculated one from the Materials Project"}, "values": {"anisotropy_constant_MJ_per_m3": -0.11, "anisotropy_energy_meV_per_magnetic_atom": -0.031, "easy_plane_at_right_angles_to": "c", "direction_is_clear_of_the_k_point_error": true, "field_that_turns_it_out_of_the_plane_T": 0.61, "spin_magnetisation_T": 0.43, "orbital_moments_μB": {"spins along c": {"Y": -0.012, "Fe": 0.055, "Al1": -0.002}, "spins along a": {"Y": -0.008, "Fe": 0.049, "Al1": -0.001}}}, "ground_state": {"method": "r²SCAN", "program": "dft", "energy_above_hull_meV_per_atom": 0, "magnetic_order": "ferromagnetic"}, "notes_on_the_results": {"notes": ["Spin–orbit coupling is added to the collinear state by second variation. In r²SCAN the spin moments within atomic spheres are Y −0.11, Fe 2.00, Al1 −0.04, Al2 −0.05 μB.", "The spins lie in the plane at right angles to c. Along c they cost 0.0311 meV per magnetic atom more, so K = −0.105 MJ/m³, to within about 0.010 from the k-points and how they are summed.", "In meV per magnetic atom, the energy along a less that along c is made of −0.067 from spin–orbit coupling in second variation with smearing, +0.002 from removing the smearing and +0.034 from the dipolar fields between the atoms (without a sample's shape). Half the change in each element's spin–orbit energy is Y −0.003, Fe −0.068, Al +0.005. That splits what two elements cause together equally between them, and would add up to the first part if second order were exact.", "Orbital moments are means over a site's atoms, projected on orthogonalised (Löwdin) atomic orbitals, in second variation, and positive where parallel to the atom's spin.", "As a magnet it has no easy axis, and so no magnetic hardness.", "The dipolar part is summed over the spin density of the run without spin–orbit coupling. It leaves out each atom's field on itself, taking an atom to be all the points that lie nearest to it. With touching spheres as the atoms, it would be +0.033 meV per magnetic atom, in place of +0.034.", "In its projected form, r²SCAN sees the spin density only along the direction that is being tested, so a tilt of the spins away from that direction has no exchange field. Symmetry lets the spins cant when they lie along some of these directions. The projected form leaves out the energy of that canting, which can exceed the whole anisotropy, and reverse its sign.", "The finest k-mesh has 2,880 points. The directions' energies are summed on it by tetrahedra, which have no smearing but converge more slowly with the k-mesh. The density, the spin and orbital moments and the elements' shares have a Gaussian smearing of 0.1 eV. The PAW data and the cutoff, of 561 eV, are the defaults of the DFT code."]}, "run_times": {"this_property": ["r²SCAN single point (13 atoms, 360 k-points, spin-polarised): 48 s on 4 vCPUs (Intel Xeon).", "NumPy and SciPy, dipolar sum over the spin density: 13 s on 4 vCPUs (Intel Xeon).", "r²SCAN single point with force-theorem magnetic anisotropy, continued from the converged state (13 atoms, 360 k-points, 2,880-point k-mesh for the non-self-consistent bands, spin-polarised): 4.9 min on 4 vCPUs (Intel Xeon).", "Together these used 24 vCPU-minutes."]}}